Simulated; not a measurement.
{"formula": "Fr2AuBr", "space_group": "R-3m", "property": "electric field gradients and quadrupole couplings", "method": {"name": "r²SCAN+rVV10", "program": "dft", "known_error": "These runs use's own PAW data, which differ from the ground state's."}, "notes": ["The gradients are for atoms at rest. Vzz is the tensor's principal value of largest size. A coupling is the size of eQVzz/h, for the isotope's tabulated quadrupole moment Q (Stone, IAEA, INDC(NDS)-0833, 2021).", "Spin–orbit coupling is left out, which can move the gradients at and beside Au. In our tests it moved some heavy elements' by next to nothing, and Bi's in Bi₂Se₃ by over half.", "We haven't compared a gradient at Fr with measurement, so the known error doesn't cover it.", "The remaining notes are on the crystal's structure and ground state.", "Nearly all the compounds of Fr from which the hull is built are copies of like elements' compounds, so a missing competing phase is likelier than usual.", "In our tests on compounds of Rh, Ir, Pd, Pt or Au with oxygen or a halogen, the gap in r²SCAN+rVV10 was typically 30 to 50% narrower than HSE06's, which may itself be too wide."], "structure": {"cell": {"a": 5.142, "c": 25.501}, "sites": [["Fr", "6c", 0, 0, 0.251], ["Au", "3a", 0, 0, 0], ["Br", "3b", 0, 0, 0.5]], "relaxed_in": "r²SCAN+rVV10", "starting_structure": "a guess, made by putting other elements into another crystal's structure, with its cell estimated from like compounds, by learned potentials and a fit to DFT's volumes"}, "values": {"sites": {"Fr": {"Vzz_1e21_V_per_m2": -0.51, "asymmetry": 0.0}, "Au": {"Vzz_1e21_V_per_m2": 0.136, "asymmetry": 0.0, "Vzz_axis": "along c", "isotope": "197Au", "quadrupole_coupling_size_MHz": 1.8, "highest_NQR_line_MHz": 0.898}, "Br": {"Vzz_1e21_V_per_m2": 0.108, "asymmetry": 0.0, "isotope": "79Br", "quadrupole_coupling_size_MHz": 0.805, "highest_NQR_line_MHz": 0.402}}}, "ground_state": {"method": "r²SCAN+rVV10", "program": "dft", "energy_above_hull_meV_per_atom": 86, "magnetic_order": "none"}, "notes_on_the_results": {"notes": ["By Löwdin's projections in the DFT code, Au's d orbitals hold 9.96 electrons, and dxy + dx²−y² − (dxz + dyz)/2 − dz² is 0.00, with z along the axis of Vzz. These counts move charge from anions to cations, so they compare only between sites with like neighbours, and to about 0.03 electron. A positive imbalance makes Vzz more positive, but uneven p orbitals, which aren't counted, often outweigh it.", "The gradient at Au is less sure than the known error says. Those of linear gold(I) were 11 to 38% too small, and those of square-planar gold(III) up to 1.9 mm/s off, most of all where the measured one is near zero."]}, "run_times": {"this_property": ["r²SCAN+rVV10 single point with electric field gradients (4 atoms, 242 k-points): 17 s on 4 vCPUs (Intel Xeon).", "r²SCAN+rVV10 single point (4 atoms, 242 k-points): 39 s on 4 vCPUs (Intel Xeon).", "Together these used 3.7 vCPU-minutes."]}}